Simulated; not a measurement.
{"formula": "BaGa2Si2O8", "space_group": "C2/c", "property": "the electronic and static permittivities, Born charges and optical vibrations at Γ", "method": {"name": "the dielectric response, starting from the crystal as relaxed in RPBE", "program": "our DFT code", "run_in": "RPBE", "as_run": ["Our DFT code calculated the response to a field and the vibrations at Γ by perturbation theory in RPBE, for the relaxed crystal."], "by_quantity": ["birefringence: RPBE, of the electrons alone, at long wavelengths; in size", "refractive index: RPBE, of the electrons alone, at long wavelengths"], "in_general": "Perturbation theory gives the electronic permittivity and, except in most magnets, the Born charges. Where it can't take the ground state's functional, another stands in. Harmonic vibrations give the ions' part. Against measurements, r²SCAN's electronic permittivity was typically 5% off (HSE06's 2%), at worst 31% high or 66% low, and the top frequency 3%. Across 120 crystals, r²SCAN's static permittivity was typically 4% off below 20, and 21% above. Our DFT code gives the electrons' response and force constants. A repeat uses VASP. Our own scripts take slopes where runs give only forces or Berry phases, impose symmetry and sum rules, find the modes, and apply Gonze and Lee's formulas."}, "notes": ["Our DFT code calculated the response to a field and the vibrations at Γ by perturbation theory in RPBE, for the relaxed crystal."], "structure": {"cell": {"a": 13.797, "b": 13.537, "c": 8.93, "beta": 100.69}, "sites": [["Ba", "8f", 0.1854, 0.2517, 0.2147], ["Ga", "8f", 0.0759, 0.1251, 0.5376], ["Ga", "8f", 0.1301, 0.4344, 0.8876], ["Si", "8f", 0.0764, 0.362, 0.5231], ["Si", "8f", 0.1437, 0.0714, 0.9065], ["O", "8f", 0.0444, 0.3672, 0.9918], ["O", "8f", 0.0606, 0.122, 0.9946], ["O", "8f", 0.1077, 0.2505, 0.4703], ["O", "8f", 0.116, 0.4308, 0.3938], ["O", "8f", 0.1322, 0.049, 0.4028], ["O", "8f", 0.1364, 0.3829, 0.697], ["O", "8f", 0.1445, 0.1174, 0.7362], ["O", "8f", 0.2491, 0.1157, 0.0056]], "relaxed_in": "RPBE", "starting_structure": "a measured one from the Crystallography Open Database"}, "values": {"electronic_permittivity": 2.8, "static_permittivity": 9.1, "refractive_index": 1.673, "birefringence": 0.011, "lowest_optical_vibration_at_Γ_in_cm⁻¹": 43, "highest_vibration_at_Γ_without_the_longitudinal_shift_in_cm⁻¹": 1007, "highest_vibration_at_Γ_with_the_longitudinal_shift_in_cm⁻¹": 1024}, "notes_on_the_results": {"notes": ["Electronic permittivity ε∞, with the ions held: 2.80 along b, and from 2.78 to 2.82 in the plane of a and c, with a mean of 2.80. Well below the gap and above the vibrations, the mean gives a refractive index of 1.673, and the birefringence is 0.011.", "Born charges in e, as means over directions, with their range over an element's sites: Ba +2.72, Ga +2.78 to +2.80, Si +3.08 to +3.12, O −1.92 to −1.71.", "Static permittivity, with the ions free and the cell held: 8.91 along b, and from 7.19 to 11.3 in the plane of a and c, with a mean of 9.12. Of the 6.32 that the ions add to the mean, 1.46 comes from the vibration at 60 cm⁻¹ (kinetic energy 64% Ba, 18% O and 12% Ga), 0.61 from that at 101 cm⁻¹ (57% Ba, 19% O and 17% Ga) and 0.59 from that at 79 cm⁻¹ (60% Ba and 28% O). The lowest vibration that adds 0.1 or more is at 44 cm⁻¹ (67% Ba, 17% O and 11% Ga), and adds 0.31. The polar vibrations' mean frequency, weighted by what each adds and taken over inverse squares, is 86 cm⁻¹.", "Optical vibrations at Γ, without the longitudinal shift, run from 43 to 1007 cm⁻¹, and number 153. The lowest one's kinetic energy is 90% Ba, and the highest one's 66% O and 34% Si. With the field that a long polar wave brings, the highest frequency in any direction is 1024 cm⁻¹."]}, "run_times": {"this_calculation": ["Our DFT code, RPBE DFPT Γ-point phonons, permittivity and Born charges with their ground state (52 atoms, 12 k-points, 12-point k-mesh for the density and further k-points of its own for the field's response): 2.1 min on 16 vCPUs (AMD EPYC)."]}}